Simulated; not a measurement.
{"stack_from_the_bottom_up": "W2N(001) | Rh(111)", "subject": "The electrical resistance and the adhesion of a clean, sharp join of two conductors, as at the floor of a via in a chip's wiring.", "series": ["Sharp joins with W2N(001) (what changes is the other conductor, and with it the match of the lattices)", "Sharp joins with Rh(111) (what changes is the other conductor, and with it the match of the lattices)"], "method": {"structure": "Plane-wave PAW r²SCAN in our DFT code, at 0 K, with a smooth cutoff centred on 510 eV and no spin–orbit coupling. The slab has 150 atoms and 93 Å², with vacuum beyond it and a dipole correction. Its crystals share one plane lattice, at which each bulk was relaxed along the normal. Each lead's outer planes keep that bulk's spacing, and the upper ones move as one block. The rest was relaxed with 10 k-points in the plane and 0.2 eV of Gaussian smearing, without spin.", "search": "The learned potentials PET-MAD-XS and PET-MAD proposed forms, in 405 relaxations and short anneals. Those varied each crystal's translation and twin, and the number of each lead's atoms at its face (by whole formula units), which come from or go to its bulk. 2 of 2 independent searches ended within 0.01 J/m² of PET-MAD's lowest. r²SCAN relaxed 8 forms, and the lowest that kept both leads' crystals whole is given. The faces, their terminations and orientation, and the repeat were chosen, and not searched. The interfaces were kept sharp, so mixing and reaction weren't tried.", "resistance": "Landauer transmission at zero bias between two semi-infinite perfect crystals, from plane-wave PAW DFT in our DFT code, in r²SCAN, PBEsol, LAK (the meta-GGA of Lebeda, Aschebrock and Kümmel) and PBEsol+SOC (with spin–orbit coupling), all on one structure. The junction's potential comes from a slab of 315 atoms, with about 15 Å or more of each crystal, k-points that span 38 Å or more, a Gaussian smearing of 0.1 eV and no search for lower electronic states. Each crystal's potential comes from a bulk run of its own. The plane waves fade out smoothly around 510 eV in r²SCAN, 480 eV in PBEsol, 570 eV in LAK and 480 eV in PBEsol+SOC. The conductance per area, G, is averaged over the electrons' energies at 300 K, with the atoms at rest, and is summed over 52 inequivalent k-points in r²SCAN, on a fixed mesh of 10×10. With G₁ and G₂ the perfect crystals' ballistic conductances, the specific resistance is 1/G − (1/G₁ + 1/G₂)/2, a formula that takes the arriving electrons' directions to be randomised. 1 fΩ m² is 10⁻¹⁵ Ω m².", "adhesion": "The work of adhesion parts two materials. A bare lead is left with a perfect, pure face, for which any atoms come from or go to its bulk. Each half keeps the stack's plane lattice, and was shaken and relaxed by r²SCAN, with no search for reconstructions. The energies are single points with 20 k-points and 0.15 eV of smearing, extrapolated to none, each with a search for lower electronic states, which tries other magnetic orders in r²SCAN only. PBEsol and RPBE use r²SCAN's structures, scaled evenly to their own mean volume of the two leads."}, "checks_and_errors": {"resistance": "This method missed its lab check. On sharp joins of 27 pairs of elemental metals, the main method differed from the resistances measured in cold, mostly sputtered multilayers by a factor of 1.8 on average, with 16 too high, and several off by over threefold. A magnet counted by a quarter of the sum of its two spins' resistances. Without the 4 pairs that mix most in those samples the mean factor was 1.6. Where two pairs' measurements differ by over 75%, it ordered them rightly 83% of the time. Through a layer of h-BN it was many orders of magnitude under the one measurement, whose transferred sheet may not have been in clean contact. We found no usable measurement for a conducting liner, a residue or a compound's join. As a second code, SIESTA with TBtrans repeated 88 of our smaller junctions in PBEsol, on the same structures and by the same formula. Of those, 53 had a liner or residue, and 81 were drawn at random. It gave no result on 2 more. It hadn't finished 2 more. Our DFT code's whole resistance differed from SIESTA's by a median 1.9%, and by at most 17%.", "adhesion": "Works of adhesion missed our lab check, on 12 similar pairs, nearly all with Cu. Clean cells at 0 K differed from the measurements, most of which were made hot, by 99% of their size on average (10 too high).", "our_tests_of_these_stacks": "In 12 stacks, longer leads with refined k-points moved the resistance by under 4%, but by 9% through graphene. In eight, denser k-points moved the work by under 1%. Relaxing 4 Å more of each lead moved the work by up to 3%, and the resistance by up to 4% in six joins and by 5, 9 and 21% through three crystalline films. In 12 joins drawn at random, a search of twice the effort from another seed found a form over 0.01 J/m² lower once, by 0.02 J/m². Another orientation can change both values far more. ", "limits": "A real join is often rough, mixed or contaminated. A small repeat has no widely spaced misfit dislocations, and fixes the crystals' orientation and strain."}, "layers_in_r²SCAN": {"lower W2N": {"crystal": "fcc metal with ordered N in half of its octahedral holes", "surface_cells": 5, "principal_strains_in_the_plane_percent": [1.5, -0.5], "strain_along_the_normal_percent": -0.5}, "upper Rh": {"crystal": "fcc", "surface_cells": 15, "principal_strains_in_the_plane_percent": [0.5, -1.5], "strain_along_the_normal_percent": 0.3, "least_angle_between_its_closest_rows_of_metal_atoms_and_those_of_the_crystal_below_deg": 4}, "atoms_added_to_the_lower_and_the_upper_lead's_perfect_face": [0, 0]}, "resistance": {"by_method": {"r²SCAN": {"specific_resistance_fOhm_m2": 2.2, "conductance_per_fOhm_m2": 0.3201, "perfect_crystal's_ballistic_conductance_per_fOhm_m2": {"lower W2N": 0.717, "upper Rh": 2.24}, "percent_of_channels_reflected": {"lower W2N": 55.4, "upper Rh": 85.7}, "percent_that_must_reflect_for_want_of_a_channel_at_the_same_wavevector_of_this_cell": {"lower W2N": 0.0, "upper Rh": 68.0}, "change_in_the_resistance_on_every_other_k_point_percent": -1.2}, "PBEsol": {"specific_resistance_fOhm_m2": 2.11, "conductance_per_fOhm_m2": 0.3329, "perfect_crystal's_ballistic_conductance_per_fOhm_m2": {"lower W2N": 0.743, "upper Rh": 2.23}, "percent_of_channels_reflected": {"lower W2N": 55.2, "upper Rh": 85.1}, "percent_that_must_reflect_for_want_of_a_channel_at_the_same_wavevector_of_this_cell": {"lower W2N": 0.0, "upper Rh": 67.0}, "change_in_the_resistance_on_every_other_k_point_percent": -0.8}, "LAK": {"specific_resistance_fOhm_m2": 2.29, "conductance_per_fOhm_m2": 0.3102, "perfect_crystal's_ballistic_conductance_per_fOhm_m2": {"lower W2N": 0.705, "upper Rh": 2.25}, "percent_of_channels_reflected": {"lower W2N": 56.0, "upper Rh": 86.2}, "percent_that_must_reflect_for_want_of_a_channel_at_the_same_wavevector_of_this_cell": {"lower W2N": 0.0, "upper Rh": 69.0}, "change_in_the_resistance_on_every_other_k_point_percent": -1.8}, "PBEsol+SOC": {"specific_resistance_fOhm_m2": 2.22, "conductance_per_fOhm_m2": 0.3162, "perfect_crystal's_ballistic_conductance_per_fOhm_m2": {"lower W2N": 0.7, "upper Rh": 2.18}, "percent_of_channels_reflected": {"lower W2N": 54.9, "upper Rh": 85.5}, "percent_that_must_reflect_for_want_of_a_channel_at_the_same_wavevector_of_this_cell": {"lower W2N": 0.0, "upper Rh": 68.0}, "change_in_the_resistance_on_every_other_k_point_percent": -1.0}}, "range_across_methods_as_percent_of_their_mean": 8.4, "what_it_adds_to_a_via_of_10_by_10_nm_in_r²SCAN_ohm": 22.0, "specific_resistance_if_the_join_scattered_every_electron_at_random_from_r²SCAN's_leads_fOhm_m2": 0.921}, "adhesion": {"lower W2N | upper Rh": {"work_of_adhesion_J_m2": {"r²SCAN": 4.15, "PBEsol": 4.29, "RPBE": 3.4}, "work_functions_of_the_parted_faces_in_r²SCAN_eV": {"lower half": 3.85, "upper half": 5.15}}}, "other_low_forms": [{"r²SCAN_energy_over_the_given_form_J_m2": 0.009, "r²SCAN_specific_resistance_fOhm_m2": 2.05, "doubts": ["Some of these results are doubtful; see the notes after them."], "notes_on_the_results": {"doubts": ["In r²SCAN: a crystal's potential in the slab strays from its bulk's by over 0.15 eV somewhere, so the slab may be too short."]}}], "with_copper_for_comparison": {"W2N(001) | Cu(111)": {"specific_resistance_fOhm_m2": {"r²SCAN": 2.91, "PBEsol": 2.78, "LAK": 2.95, "PBEsol+SOC": 2.97}, "work_of_adhesion_J_m2": {"r²SCAN": 2.81, "PBEsol": 3.0, "RPBE": 2.14}}, "Cu(111) | Rh(111)": {"specific_resistance_fOhm_m2": {"r²SCAN": 0.422, "PBEsol": 0.427, "LAK": 0.418}, "work_of_adhesion_J_m2": {"r²SCAN": 3.27, "PBEsol": 3.48, "RPBE": 2.46}}}, "bonds_and_charges_in_r²SCAN": {"lower W2N | upper Rh": {"spacing_of_the_two_first_layers_A": 2.31, "their_ranges_of_heights_A": [0.64, 0.57], "pairs_of_the_two_materials": {"N-Rh": {"shortest_A": 2.6}, "W-Rh": {"shortest_A": 2.37, "within_3.44_A": {"per_nm2": 37.7, "mean_A": 2.81}}}, "atoms_at_the_interface": {"lower W2N": {"W": {"atoms": 10, "mean_bader_charge_e": 1.09, "mean_hirshfeld_moment_muB": 0.0}, "N": {"atoms": 5, "mean_bader_charge_e": -1.54, "mean_hirshfeld_moment_muB": 0.0}}, "upper Rh": {"Rh": {"atoms": 15, "mean_bader_charge_e": -0.22, "mean_hirshfeld_moment_muB": -0.01}}}}, "the leads' deeper relaxed planes": {"lower W2N": {"W": {"atoms": 20, "mean_bader_charge_e": 0.84, "mean_hirshfeld_moment_muB": 0.0}, "N": {"atoms": 10, "mean_bader_charge_e": -1.66, "mean_hirshfeld_moment_muB": 0.0}}, "upper Rh": {"Rh": {"atoms": 30, "mean_bader_charge_e": 0.0, "mean_hirshfeld_moment_muB": -0.06}}}, "net_bader_charge_e_per_nm2": {"lower W2N": 3.6, "upper Rh": -3.6}}, "notes": ["In r²SCAN, PBEsol, LAK and PBEsol+SOC: a crystal's potential in the slab strays from its bulk's by over 0.15 eV somewhere, so the slab may be too short.", "r²SCAN found moments of up to 0.5 μB in the stack, 0.4 μB in the lower half and 0.4 μB in the upper half, counting the slab's far faces. The other methods' single points lost them, so those moments may be an artefact of r²SCAN."], "structure": {"about": "The relaxed slab. Its first 30 atoms and its next 30 are perfect crystal, which the lower and the upper lead continue.", "cell_A": [[9.6395, 0.0, 0.0], [-0.1863, 9.6359, 0.0], [0.0, 0.0, 33.0]], "atoms_A": [["W", 2.873, 0.964, 8.747], ["W", 4.727, 4.818, 8.747], ["W", 6.58, 8.672, 8.747], ["W", 8.62, 2.891, 8.747], ["W", 0.834, 6.745, 8.747], ["N", 4.82, 0.0, 8.605], ["N", 6.673, 3.854, 8.605], ["N", 8.526, 7.709, 8.605], ["N", 0.927, 1.927, 8.605], ["N", 2.78, 5.782, 8.605], ["W", 5.746, 1.927, 8.449], ["W", 7.6, 5.782, 8.449], ["W", 0.0, 0.0, 8.449], ["W", 1.853, 3.854, 8.449], ["W", 3.707, 7.709, 8.449], ["W", 3.8, 2.891, 6.798], ["W", 5.653, 6.745, 6.798], ["W", 7.693, 0.964, 6.798], ["W", -0.093, 4.818, 6.798], ["W", 1.76, 8.672, 6.798], ["N", 2.873, 0.964, 6.642], ["N", 4.727, 4.818, 6.642], ["N", 6.58, 8.672, 6.642], ["N", 8.62, 2.891, 6.642], ["N", 0.834, 6.745, 6.642], ["W", 6.673, 3.854, 6.5], ["W", 8.526, 7.709, 6.5], ["W", 0.927, 1.927, 6.5], ["W", 2.78, 5.782, 6.5], ["W", 4.82, 0.0, 6.5], ["Rh", 4.78, 8.004, 23.487], ["Rh", 7.363, 7.362, 23.487], ["Rh", 0.307, 6.719, 23.487], ["Rh", 2.89, 6.077, 23.487], ["Rh", 5.473, 5.435, 23.487], ["Rh", 8.056, 4.792, 23.487], ["Rh", 0.999, 4.15, 23.487], ["Rh", 3.582, 3.507, 23.487], ["Rh", 6.165, 2.865, 23.487], ["Rh", 8.748, 2.223, 23.487], ["Rh", 1.691, 1.58, 23.487], ["Rh", 4.274, 0.938, 23.487], ["Rh", 6.857, 0.295, 23.487], ["Rh", 9.254, 9.289, 23.487], ["Rh", 2.197, 8.647, 23.487], ["Rh", 3.296, 7.569, 25.688], ["Rh", 5.879, 6.927, 25.688], ["Rh", 8.462, 6.284, 25.688], ["Rh", 1.405, 5.642, 25.688], ["Rh", 3.988, 4.999, 25.688], ["Rh", 6.571, 4.357, 25.688], ["Rh", 9.154, 3.715, 25.688], ["Rh", 2.098, 3.072, 25.688], ["Rh", 4.681, 2.43, 25.688], ["Rh", 7.264, 1.787, 25.688], ["Rh", 0.207, 1.145, 25.688], ["Rh", 2.79, 0.503, 25.688], ["Rh", 5.187, 9.496, 25.688], ["Rh", 7.77, 8.854, 25.688], ["Rh", 0.713, 8.211, 25.688], ["W", 7.751, 1.012, 14.708], ["W", 9.483, 4.848, 14.605], ["W", 1.638, 8.808, 14.686], ["W", 3.984, 2.594, 14.734], ["W", 5.725, 6.739, 14.744], ["N", 6.589, 8.678, 14.314], ["N", 8.635, 2.92, 14.351], ["N", 2.255, 7.035, 14.124], ["N", 2.864, 0.91, 14.36], ["N", 4.822, 4.715, 14.382], ["W", 0.861, 2.037, 14.561], ["W", 2.962, 5.339, 14.764], ["W", 4.742, 9.546, 14.595], ["W", 6.707, 3.892, 14.468], ["W", 8.416, 7.752, 14.494], ["W", 9.619, -0.007, 12.773], ["W", 1.887, 3.804, 12.785], ["W", 3.683, 7.591, 12.794], ["W", 5.8, 1.915, 12.756], ["W", 7.603, 5.805, 12.724], ["N", 1.766, 8.722, 12.418], ["N", 3.819, 2.879, 12.548], ["N", 5.638, 6.74, 12.557], ["N", 7.706, 0.961, 12.519], ["N", -0.06, 4.833, 12.464], ["W", 2.849, 0.97, 12.339], ["W", 4.728, 4.792, 12.334], ["W", 6.589, 8.676, 12.293], ["W", 8.618, 2.905, 12.322], ["W", 0.874, 6.719, 12.627], ["W", 0.955, 1.913, 10.753], ["W", 2.8, 5.754, 10.754], ["W", 4.78, 0.0, 10.75], ["W", 6.678, 3.852, 10.744], ["W", 8.519, 7.715, 10.774], ["N", -0.176, 9.621, 10.613], ["N", 1.846, 3.863, 10.605], ["N", 3.679, 7.705, 10.644], ["N", 5.745, 1.922, 10.599], ["N", 7.61, 5.785, 10.58], ["W", 3.803, 2.891, 10.432], ["W", 5.647, 6.739, 10.439], ["W", 7.695, 0.958, 10.406], ["W", -0.09, 4.817, 10.384], ["W", 1.761, 8.692, 10.363], ["Rh", 9.249, 9.301, 16.549], ["Rh", 2.189, 8.679, 16.989], ["Rh", 4.737, 8.053, 16.843], ["Rh", 7.355, 7.38, 16.834], ["Rh", 0.239, 6.717, 16.468], ["Rh", 2.849, 6.156, 17.041], ["Rh", 5.464, 5.471, 16.918], ["Rh", 8.036, 4.787, 16.8], ["Rh", 1.02, 4.194, 16.766], ["Rh", 3.54, 3.586, 16.956], ["Rh", 6.119, 2.879, 16.751], ["Rh", 8.757, 2.199, 16.851], ["Rh", 1.693, 1.625, 16.933], ["Rh", 4.25, 0.998, 16.898], ["Rh", 6.812, 0.308, 16.898], ["Rh", 7.75, 8.875, 19.069], ["Rh", 0.679, 8.225, 19.068], ["Rh", 3.298, 7.612, 19.183], ["Rh", 5.857, 6.943, 19.121], ["Rh", 8.45, 6.306, 19.047], ["Rh", 1.365, 5.658, 19.101], ["Rh", 3.974, 5.046, 19.17], ["Rh", 6.548, 4.359, 19.094], ["Rh", 9.124, 3.749, 19.079], ["Rh", 2.067, 3.088, 19.132], ["Rh", 4.668, 2.465, 19.137], ["Rh", 7.236, 1.808, 19.094], ["Rh", 0.176, 1.156, 19.067], ["Rh", 2.779, 0.538, 19.144], ["Rh", 5.157, 9.514, 19.149], ["Rh", 6.271, 8.432, 21.304], ["Rh", 8.847, 7.796, 21.285], ["Rh", 1.774, 7.158, 21.312], ["Rh", 4.375, 6.512, 21.349], ["Rh", 6.965, 5.866, 21.299], ["Rh", -0.105, 5.233, 21.296], ["Rh", 2.471, 4.588, 21.322], ["Rh", 5.069, 3.942, 21.326], ["Rh", 7.655, 3.297, 21.301], ["Rh", 0.583, 2.661, 21.305], ["Rh", 3.171, 2.022, 21.332], ["Rh", 5.767, 1.374, 21.317], ["Rh", 8.346, 0.729, 21.296], ["Rh", 1.274, 0.094, 21.302], ["Rh", 3.676, 9.09, 21.353]]}, "run_times": ["r²SCAN relaxation of a bulk crystal, in our DFT code (6 atoms): 13 s on 16 vCPUs (AMD EPYC).", "r²SCAN relaxation of a bulk crystal, in our DFT code (1 atoms): 6 s on 8 vCPUs (AMD EPYC).", "r²SCAN relaxation of the bulk crystals on their common plane lattice, in our DFT code (1 atoms): 197 s on 16 vCPUs (Intel Xeon).", "search for the stack's forms with the learned potentials PET-MAD-XS and PET-MAD, 2 runs (150 atoms): 940 to 1,256 s each on 16 vCPUs (AMD EPYC, Intel Xeon).", "r²SCAN relaxation of the stack, in our DFT code, 8 runs (149 to 153 atoms): 27 to 69 s each on one H100.", "r²SCAN single point of a strained bulk crystal, in our DFT code, 2 runs (1 to 6 atoms): 78 to 163 s each on 16 vCPUs (Intel Xeon).", "r²SCAN single point, in our DFT code, 2 runs (150 atoms): 437 to 655 s each on one H100.", "r²SCAN relaxation of one of the parted halves, in our DFT code, 2 runs (75 atoms): 104 to 136 s each on 16 vCPUs (AMD EPYC).", "r²SCAN single point, in our DFT code, 2 runs (75 atoms): 3,513 to 3,528 s each on 16 vCPUs (AMD EPYC).", "PBEsol relaxation of a bulk crystal, in our DFT code (6 atoms): 17 s on 16 vCPUs (Intel Xeon 6975P-C).", "PBEsol relaxation of a bulk crystal, in our DFT code (1 atoms): 5 s on 8 vCPUs (AMD EPYC).", "PBEsol single point, in our DFT code, 2 runs (75 atoms): 329 to 790 s each on 16 vCPUs (AMD EPYC, Intel Xeon).", "RPBE relaxation of a bulk crystal, in our DFT code (6 atoms): 25 s on 16 vCPUs (Intel Xeon Platinum 8488C).", "RPBE relaxation of a bulk crystal, in our DFT code (1 atoms): 5 s on 8 vCPUs (AMD EPYC).", "RPBE single point, in our DFT code, 2 runs (75 atoms): 420 to 1,336 s each on 16 vCPUs (AMD EPYC, Intel Xeon).", "PBEsol single point, in our DFT code (150 atoms): 37 s on one H100.", "RPBE single point, in our DFT code (150 atoms): 69 s on one H100.", "r²SCAN transmission in our DFT code, 2 runs (315 atoms): 262 to 282 s each on one H100.", "PBEsol transmission in our DFT code (315 atoms): 257 s on one H100.", "LAK transmission in our DFT code (315 atoms): 270 s on one H100.", "transmission in our DFT code, with no result as it ran out of memory: 222 s on one H100.", "PBEsol+SOC transmission in our DFT code, in which at least one calculation stopped for want of memory: 4 s on 32 vCPUs (AMD EPYC).", "PBEsol+SOC transmission in our DFT code (315 atoms): 2,697 s on one H100."]}